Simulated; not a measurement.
{"formula": "TaPt3", "space_group": "P2_1/m", "property": "relaxed structure and ground state", "method": {"name": "vdW-DF2", "program": "VASP 6.6.1", "in_general": "The crystal is relaxed with density functional theory in VASP, a plane-wave PAW code, using vdW-DF2, a nonlocal van der Waals functional, with spin. DFT starts from a learned potential's guess (PET-MAD or PET-OMat) where that lies near the starting structure, and from the starting structure too where the guess goes far. A few collinear magnetic orders are tried wherever a moment survives, and the relaxation keeps the starting symmetry unless such an order lowers it. All this is at 0 K, for perfectly ordered crystals, without zero-point energy, spin–orbit coupling or a Hubbard U. VASP gives the energies, forces and stresses, and our own optimiser moves the atoms and the cell, with the stress corrected for the finite cutoff."}, "structure": {"cell": {"a": 5.072, "b": 5.758, "c": 9.662, "beta": 100.57}, "sites": [["Ta", "2e", 0.1226, 0.25, 0.3783], ["Ta", "2e", 0.287, 0.25, 0.8723], ["Pt", "2e", 0.7101, 0.25, 0.1295], ["Pt", "2e", 0.8988, 0.25, 0.6257], ["Pt", "4f", 0.2106, 0.0012, 0.1221], ["Pt", "4f", 0.3798, -0.0011, 0.6252]], "relaxed_in": "vdW-DF2", "starting_structure": "a measured one from the Crystallography Open Database", "before_relaxation": {"space_group": "P2_1/m", "cell": {"a": 4.869, "b": 5.537, "c": 9.267, "beta": 100.59}, "sites": [["Ta", "2e", 0.125, 0.25, 0.375], ["Ta", "2e", 0.2917, 0.25, 0.875], ["Pt", "2e", 0.7083, 0.25, 0.125], ["Pt", "2e", 0.875, 0.25, 0.625], ["Pt", "4f", 0.2083, 0, 0.125], ["Pt", "4f", 0.375, 0, 0.625]]}}, "values": {"volume_Å3_per_atom": 17.33, "density_g_per_cm3": 18.35, "formation_energy_eV_per_atom": -0.648, "band_gap_eV": 0.0, "magnetic_order": "none"}, "measured": ["Measured at an unlisted temperature: a = 4.869 Å, b = 5.537 Å, c = 9.267 Å and β = 100.59° (Transactions of the Metallurgical Society of AIME 233, 855, 1965; COD 1523695). The relaxed volume is 12.9% larger. In the measured cell, the relaxed fractional coordinates put every atom within 0.12 Å of its measured place."], "notes_on_the_results": {"notes": ["Relaxed TaPt₃: space group P2_1/m, 16 atoms in the primitive cell, 17.33 Å³ per atom, 18.35 g/cm³", "Neighbours: Ta1 has 12 Pt at 2.83 to 2.96 Å [anticuboctahedron]. Ta2 has 12 Pt at 2.80 to 2.97 Å [cuboctahedron]. Pt1 has 8 Pt at 2.88 to 2.93 Å and 4 Ta (3 at 2.88 and 1 at 2.97 Å) [cuboctahedron]. Pt2 has 4 Ta (1 at 2.80, 1 at 2.83 and 2 at 2.88 Å) and 8 Pt at 2.84 to 3.00 Å [anticuboctahedron]. Pt3 has 8 Pt at 2.87 to 2.97 Å and 4 Ta (1 at 2.89, 2 at 2.92 and 1 at 2.96 Å) [cuboctahedron]. Pt4 has 8 Pt at 2.84 to 3.00 Å and 4 Ta at 2.89 to 2.92 Å [anticuboctahedron].", "Formation energy: −0.648 eV per atom, from bcc Ta (space group Im-3m) and fcc Pt (space group Fm-3m).", "Magnetism: no moments. No lower state came from starting with parallel spins.", "Band gap (vdW-DF2): none, so it is a metal. The density of states at the Fermi level, averaged over about 0.1 eV, is 0.42 per eV per atom."]}, "run_times": {"this_calculation": ["The learned potential PET-MAD, first guess at the structure, which DFT may not use (16 atoms): 11 s on 4 vCPUs (AMD EPYC).", "VASP, vdW-DF2 single point, 4 runs (16 atoms): from 3.0 min (90 k-points, light settings) to 13 min (90 k-points, spin-polarised, light settings) on 32 vCPUs, summing to 26 min.", "The learned potential PET-OMat, finite-difference Hessian to precondition DFT's relaxation, 2 runs (16 atoms): 9 to 10 s each on 4 vCPUs.", "VASP, vdW-DF2 relaxation, 2 runs (16 atoms): 8.0 min (72 k-points, 4 steps) and 15 min (168 k-points, 3 steps) on 32 vCPUs (AMD EPYC).", "VASP, vdW-DF2 single point with band energies (16 atoms, 168 k-points, bands at 152 k-points): 9.5 min on 32 vCPUs (AMD EPYC).", "Together these used 31 vCPU-hours."]}}